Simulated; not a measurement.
{"formula": "RbBaScSi3O9", "space_group": "P2_1/c", "property": "point defect", "of": {"defect": "Sr on Rb's site"}, "method": {"name": "r²SCAN supercell at one k-point, searched from several starting structures in PBEsol, corrected for its size, and set against HSE06's band edges", "program": "VASP 6.6.1, with our DFT code for the band edges and the permittivity, and pydefect 0.10.1 for the correction"}, "notes": ["Charges from +1 to −1 were calculated, in a supercell of 120 atoms whose images lie 12.4 Å apart. There, at one mean-value k-point, away from Γ, VASP relaxed twelve defect structures with PBEsol, and then, with r²SCAN, the best at each charge that the defect held. A relaxation stops, often at its first step in the second functional, once it is predicted to gain under 4 meV more in the first or 8 meV in the second, and that gain is counted. One that runs out of steps may have up to 50 meV left. The size correction (after Kumagai and Oba) uses a static permittivity of 8.5 to 10.1 by axis.", "The remaining notes are on the crystal's structure and ground state.", "The gap in r²SCAN is typically 20 to 30% too narrow, by our tests."], "caution": "Some of these results are doubtful; see the notes after them.", "structure": {"cell": {"a": 6.97, "b": 10.226, "c": 13.758, "beta": 120.36}, "sites": [["Rb", "4e", 0.1648, 0.0537, 0.4207], ["Ba", "4e", 0.1711, 0.0588, 0.9122], ["Sc", "4e", 0.4777, 0.5039, 0.7343], ["Si", "4e", 0.1155, 0.2482, 0.6229], ["Si", "4e", 0.2503, 0.7465, 0.816], ["Si", "4e", 0.3698, 0.7357, 0.058], ["O", "4e", 0.0092, 0.2478, 0.2067], ["O", "4e", 0.0998, 0.7149, 0.0048], ["O", "4e", 0.1939, 0.1072, 0.1107], ["O", "4e", 0.2408, 0.6297, 0.7364], ["O", "4e", 0.2793, 0.1275, 0.6536], ["O", "4e", 0.3014, 0.6069, 0.295], ["O", "4e", 0.4097, 0.706, 0.9498], ["O", "4e", 0.44, 0.6132, 0.5899], ["O", "4e", 0.4945, 0.1252, 0.352]], "relaxed_in": "r²SCAN", "starting_structure": "a measured one from the Crystallography Open Database"}, "values": {"host_band_gap_eV": 6.5, "stable_charges": [1, 0], "further_charges_may_be_stable": true, "transition_levels": [{"charges": "+1/0", "above_valence_band_eV": 5.33, "below_conduction_band_eV": 1.17, "kind": "electron localised at the defect"}], "formation_energy_with_fermi_level_at_valence_band_top_eV": {"+1": -3.44, "0": 1.89, "-1": 9.11}, "formation_energy_with_fermi_level_in_mid_gap_eV": -0.19, "growth_for_these_energies": {"favours_the_defect": "most", "chemical_potentials_from_elements_at_0_K_eV": {"Sr": -2.41, "Rb": -0.97}, "in_equilibrium_with": ["elemental Si", "solid BaSc₂Si₃O₁₀ from the Materials Project", "solid RbBaScSi₂O₇ from our own calculations", "solid BaSiO₃ from the Materials Project", "solid SrSiO₃ from the Materials Project"]}, "unpaired_electrons": {"+1": 0, "0": 1}, "capture_of_a_carrier": {"charge_before": 0, "captures": "hole", "zero_phonon_line_eV": 5.33, "relaxation_energy_eV": 0.86, "mean_phonon_energy_meV": 64, "huang_rhys_factor": 13.3, "classical_barrier_to_nonradiative_capture_eV": 5.86, "emission_peak_if_radiative_eV": 4.48, "emission_width_at_300_K_eV": 0.6}}, "ground_state": {"method": "r²SCAN", "program": "our DFT code", "energy_above_hull_meV_per_atom": 0, "magnetic_order": "none"}, "notes_on_the_results": {"notes": ["Aligned by the mean electrostatic potential, HSE06's valence-band top lies 0.80 eV below r²SCAN's, and its conduction-band bottom 0.24 eV above r²SCAN's, whose gap is 5.46 eV with the supercell's settings. Unless it is said below, a deep level stays put while those edges move, so its depth changes by that edge's shift.", "At the level (+1/0) the electron is localised on and around one Ba (one with 8 O neighbours). Its energy is taken from the orbital that it fills, in the distorted cell with that orbital empty, since r²SCAN would spread it out, and moves with the conduction-band bottom from r²SCAN to HSE06. It isn't known whether the defect can turn negative, since no starting structure put a second electron into the first one's distortion.", "At a charge of +1, it has 8 O at 2.53 to 3.58 Å and 5 Si at 3.06 to 3.71 Å, where Rb had 12 O at 2.98 to 3.49 Å and 5 Si at 3.41 to 3.62 Å (of which 4 O are now 3.63 to 3.71 Å away), and lies 0.6 Å off the site. At a charge of 0 the defect has the localised electron. 41% of its orbital is on one Ba, with 32% on one Sr nearby. The Ba's 8 bonds to O, of 2.66 to 3.43 Å, lengthen by between 0.03 and 0.09 Å.", "At a charge of 0 the defect can capture a hole from the valence-band top, which frees 5.33 eV. The atoms then move, by 3.3 amu^½ Å in mass-weighted distance, and give 0.86 eV to phonons, so the emission peaks at 4.48 eV. Of that relaxation, 0.38 eV is the correction for the cell's size, mostly for the ions' polarisation beyond it. The motion and its forces are only those within the cell. By the forces that set off that motion, the phonons' mean energy is 64 meV, and so the Huang–Rhys factor is 13. That makes the band 0.55 eV wide at half its height in the cold, and 0.60 eV at 300 K. The two states' parabolas cross 5.9 eV up, which is the classical barrier to capture without light. Any error in HSE06's gap passes into these energies. Stiff modes rule the phonons' mean energy, so the Huang–Rhys factor is a lower bound. The hole is taken from its band's edge, though by this method it first traps itself in this crystal, by 1.05 eV, which would lower the zero-phonon line by as much. In our tests in GaN, this method's emission peaks were 0.15 to 0.9 eV too low.", "At a charge of −1 the extra electrons spread widely from each of the search's usual starting structures that settled in PBEsol, whose conduction band lies too low. So four distorted starting structures were relaxed again at a k-point where that band lies 0.42 eV higher. The lowest structure that kept those electrons localised was relaxed in r²SCAN at the usual k-point, and kept them there too.", "By this method an electron also traps itself in the perfect crystal, by 0.37 eV, so no more than the rest of its depth binds it to the defect.", "O₂ is taken as no richer than at 1000 K and 1 bar, and all else is at 0 K. With the Fermi level less than 3.44 eV above the valence-band top its energy is below zero, so it would form until it had pushed the Fermi level back.", "Only the nearest neighbours are listed, so longer bonds may be left out. HSE06 often makes so wide a gap too narrow, by a few tenths of an eV or, in the widest, by over 2 eV, so levels may lie further from one edge or both than is given, and one just inside the true gap may be missed. The edges' error also passes into the formation energies of charged states, and of those with a shallow or localised carrier."], "on_the_method": {"known_error": "Twenty donors' levels were 0.15 eV from measured ones on average, but the seven deeper than 0.1 eV were 0.4 off and the worst 1.4; formation energies were 0.5 eV off for Schottky and Frenkel pairs, nearly all in halides, and a like calculation of neutral oxygen vacancies was 0.8 eV off."}}, "run_times": {"this_property": ["Our DFT code, r²SCAN single point (60 atoms, 12 k-points): 15 s on 16 vCPUs (Intel Xeon).", "Our DFT code, HSE06 single point with band energies (60 atoms, 8 k-points, bands at 1 k-point): 5.2 min on 32 vCPUs (Intel Xeon).", "Our DFT code, r²SCAN single point with band energies (60 atoms, 36 k-points, bands at 4 k-points): 16 s on 16 vCPUs (AMD EPYC).", "Our DFT code, r²SCAN DFPT Γ-point phonons, permittivity and Born charges with their ground state (60 atoms, 12 k-points, further k-points of its own for the field's response): 4.9 min on 16 vCPUs (Intel Xeon).", "pydefect, finite-size charge corrections, 18 runs: 2 to 3 s each on 4 vCPUs (Intel Xeon), summing to 41 s.", "Its runs, timed or not, include those on the perfect crystal, and any on an element, but not those behind its hull of competing phases."]}}